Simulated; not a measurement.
{"formula": "In3SiF7", "space_group": "Cm", "property": "spin–orbit splittings at the band edges", "method": {"name": "r²SCAN with spin–orbit coupling", "program": "dft", "known_error": "In our tests on 11 semiconductors with no atom heavier than tellurium, r²SCAN's split-off energies were typically 5% under the measured ones (in Carrier and Wei, arXiv:cond-mat/0403409), while its gaps are usually too narrow, and its spin splittings have had only one test against measurement (Sakano et al., arXiv:1205.3005)."}, "notes": ["The bands, and so the gap, were made self-consistent with spin–orbit coupling, with no atom moved.", "Coordinates of k are in the reciprocal axes of the conventional cell.", "The remaining notes are on the crystal's structure and ground state.", "The gap of a halide in r²SCAN+rVV10 is typically 25 to 35% too narrow, by our tests."], "values": {"r²SCAN_gap_without_the_coupling_eV": 2.16, "r²SCAN_gap_with_the_coupling_eV": 2.14, "valence_top_at": "near k = (0.22, 0.4, −0.01)", "conduction_bottom_at": "near k = (0.97, 0, −0.33)", "valence_spin_splitting_meV": 3, "conduction_spin_splitting_meV": 2}, "structure": {"cell": {"a": 7.763, "b": 7.684, "c": 6.874, "beta": 116.73}, "sites": [["In", "2a", 0, 0, 0], ["In", "4b", 0.0281, 0.2422, 0.5516], ["Si", "2a", 0.5291, 0, 0.1073], ["F", "2a", 0.0543, 0, 0.3566], ["F", "2a", 0.3946, 0, 0.2496], ["F", "2a", 0.6687, 0, 0.9796], ["F", "4b", 0.1719, 0.3427, 0.2835], ["F", "4b", 0.3864, 0.1563, 0.9444]], "relaxed_in": "r²SCAN+rVV10", "starting_structure": "a calculated one from the Alexandria database"}, "ground_state": {"method": "r²SCAN+rVV10", "program": "dft", "energy_above_hull_meV_per_atom": 32, "magnetic_order": "none"}, "notes_on_the_results": {"notes": ["Without the coupling, neither edge is a threefold level that lies clear of the other bands, so no split-off energy is given.", "Spins at the valence edge: the band's two branches lie 3.2 meV apart. The edge is a valley away from the k-points at which time reversal makes them meet, so it has no linear coefficient.", "Spins at the conduction edge: the band's two branches lie 2.1 meV apart. The edge lies 0.168 Å⁻¹ from the zone-boundary point k = (1, 0, −0.5), where time reversal makes them meet, and 34 meV lower than the band there. That is more than the splitting, so the edge has been moved by something else, and no linear coefficient describes it."]}, "run_times": {"this_property": ["r²SCAN single point, 2 runs (11 atoms): 8 s (45 k-points) and 19 s (210 k-points) on 4 vCPUs (AMD EPYC).", "r²SCAN single point with band energies (11 atoms, 45 k-points, bands at 110 k-points): 8 s on 16 vCPUs (AMD EPYC).", "r²SCAN single point with band energies, 2 runs (11 atoms, 45 k-points): 14 s (bands at 30 k-points) and 17 s (bands at 50 k-points) on 4 vCPUs (AMD EPYC).", "r²SCAN+SOC single point with band energies (11 atoms, 45 k-points, with a search for the band edges over many further k-points): 26 s on 16 vCPUs (AMD EPYC).", "Together these used 13 vCPU-minutes."]}}